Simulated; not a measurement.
{"property": "binding energies and charge levels of a defect pair", "host": "4H-SiC", "formula": "SiC", "space_group": "P6_3mc", "defect": "B on a site of C next to Ge on a site of Si", "symbol": "B_C–Ge_Si", "method": "The defects' values and the gaps are calculated by DFT, and not measured. The main ones are the hybrid HSE06's, with r²SCAN's beside them where those were obtained. The program is the DFT code, a plane-wave PAW code, at 420 eV, with one mean-value k-point in each supercell. In every functional the cell is held at r²SCAN's lattice, and the host's sites and the distances between them are r²SCAN's. At each charge r²SCAN relaxed many starts in the small cell (sites, bonds made or broken, spins and random moves), and the best of those in the main cell. HSE06 then relaxed the best few at the charges that might be stable, with further starts where a carrier might settle on one atom. In the main cell the lowest states' energies add r²SCAN's change from that k-point to a 2×2×2 mesh. Charged cells have Kumagai and Oba's correction (Phys. Rev. B 89, 195205), by our own code, with the static permittivity. Band edges are the perfect crystal's in the same functional, a hybrid's from a coarse mesh plus r²SCAN's change to a fine one, and they aren't shifted to the measured gap. As a check of the size, r²SCAN's lowest structures were relaxed again in the large cell. There is no spin–orbit coupling, dispersion term or vibrational energy. Each run's spin is collinear and fixed. Open shells with no net spin were tried only on dangling bonds in a covalent crystal, or where some moments had turned over by themselves. Holes on separate anions were mostly tried only with parallel spins, so their net spin is undecided.", "known_error": "Against 60 measured levels of pairs, most of them in Si and none a deep one in an oxide, this method's HSE06 missed by 0.09 eV on average and by at most 0.42, so close levels or spins may be in the wrong order, and 14 of the 60 came out metastable or at or beyond a band's edge. Against 18 measured binding energies HSE06 missed by 0.21 eV on average and by at most 0.74, nearly always binding too strongly. Other functionals' values weren't checked against measurements. Levels in wide-gap oxides and nitrides are probably less sure, since they move with the share of exact exchange. The large cell moved about 95% of r²SCAN's levels and bindings by 0.09 eV or less, though it tends to move a layered host's further. Searching 61 defects again, with three times the random moves, found a lower state in HSE06 for 5 of them, by 0.2 to 0.5 eV, and at 7 of 183 stable charges.", "definitions": "The two parts are nearest neighbours of their kinds of site, and an interstitial lies beside its partner or on an atom beside it. A binding energy is the separate parts' energy less the pair's, so it's positive where they attract. At a fixed charge the parts share it in the cheapest way that their counted states allow, which may leave a hole (h⁺) or an electron (e⁻) to the crystal. At a given Fermi level each has its own stable charge, and electrons come and go at that level. A neutral defect is the lowest of its neutral state and its charged ones with their carriers given to the crystal, at the band's edge or self-trapped. Each charge has the lowest sites, shape and spin that were found for it, so a level may join states on unlike sites. Levels are thermodynamic. Stable charges, structures and unlabelled values are HSE06's. A level at or just beyond an edge is of a localised state, and may lie inside the real gap, above all where HSE06's is too narrow. Another functional's values are for the same charges, from its own valence band, and may lie outside its own gap. They're left out where no such state was obtained in it, or its lowest isn't counted. A state isn't counted if a carrier has over 30% of its weight spread on the far half of the atoms, so shallow, hydrogen-like levels are missing, and such a donor or acceptor shows as charged across the gap. Nor is one in which the host breaks down at an extreme charge, by joining its anions with more holes than the parts bring or by further atoms leaving their sites, though most that have a milder charge's shape do count, as do most pairs with v_O at +2. Such states weren't searched in full. A state's energy is its cell's less the perfect cell's, with its electrons exchanged at the valence band's top and no reservoir for its atoms. Its nearest atoms are in Å from its middle. An atom's moment is the spin in its share of the cell, which can be a neighbour's dangling bond's. A small v is a vacancy.", "notes_with_values_in_HSE06_unless_they_name_another_method": ["Some of these results are doubtful; see the notes after them."], "band_gap_eV": {"HSE06": 3.14, "r2SCAN": 2.6}, "binding_energies": {"at_fixed_charge": [{"reaction": "B_C(+1) + Ge_Si(0) → B_C–Ge_Si(+1)", "binding_eV": {"HSE06": 0.19, "r2SCAN": 0.2, "r2SCAN_in_the_large_cell": 0.2}}, {"reaction": "B_C(0) + Ge_Si(0) → B_C–Ge_Si(0)", "binding_eV": {"HSE06": 0.18, "r2SCAN": 0.19, "r2SCAN_in_the_large_cell": 0.24}}, {"reaction": "B_C(-1) + Ge_Si(0) → B_C–Ge_Si(-1)", "binding_eV": {"HSE06": 0.16, "r2SCAN": 0.17, "r2SCAN_in_the_large_cell": 0.18}}], "by_fermi_level_in_HSE06": [{"fermi_level": "the valence band's top", "reaction": "B_C(+1) + Ge_Si(0) → B_C–Ge_Si(+1)", "binding_eV": {"HSE06": 0.19}}, {"fermi_level": "mid-gap", "reaction": "B_C(-1) + Ge_Si(0) → B_C–Ge_Si(-1)", "binding_eV": {"HSE06": 0.16}}, {"fermi_level": "the conduction band's bottom", "reaction": "B_C(-1) + Ge_Si(0) → B_C–Ge_Si(-1)", "binding_eV": {"HSE06": 0.16}}], "between_neutral_defects_in_HSE06": {"binding_eV": {"HSE06": 0.18}, "with_their_carriers_in_the_crystal": []}, "further_apart_in_r2SCAN": {"charge": -1, "about": "Some pairings beyond nearest neighbours, on the nearest pair's kinds of site, each relaxed once at its spin, with no search. A negative energy means that it's bound more strongly.", "pairings": [{"sites_apart_Å": 3.61, "energy_above_the_nearest_pair_eV": {"r2SCAN": 0.15}}]}}, "stable_charges_in_HSE06": [1, 0, -1], "charge_transition_levels": [{"transition": "(+1/0)", "above_valence_band_eV": {"HSE06": 0.11, "r2SCAN": -0.09, "r2SCAN_in_the_large_cell": -0.08}, "below_conduction_band_in_HSE06_eV": 3.03}, {"transition": "(0/-1)", "above_valence_band_eV": {"HSE06": 0.62, "r2SCAN": 0.36, "r2SCAN_in_the_large_cell": 0.38}, "below_conduction_band_in_HSE06_eV": 2.52}], "parts_alone": {"B_C": {"stable_charges_in_HSE06": [1, 0, -1], "charge_transition_levels": [{"transition": "(+1/0)", "above_valence_band_eV": {"HSE06": 0.09, "r2SCAN": -0.1, "r2SCAN_in_the_large_cell": -0.04}, "below_conduction_band_in_HSE06_eV": 3.05}, {"transition": "(0/-1)", "above_valence_band_eV": {"HSE06": 0.6, "r2SCAN": 0.34, "r2SCAN_in_the_large_cell": 0.31}, "below_conduction_band_in_HSE06_eV": 2.54}]}, "Ge_Si": {"stable_charges_in_HSE06": [0], "charge_transition_levels": []}}, "states": [{"method": "HSE06", "charge": 3, "stable_for_fermi_levels_eV": null, "net_spin_μB": 0, "structure": "One B lies on a 4-fold site of C, with 3 Si at 1.93 to 2.01 Å and 1 Ge at 2.20 Å. One Ge lies on a 4-fold site of Si, with 3 C at 1.91 to 1.94 Å and 1 B at 2.20 Å. Those two atoms are 2.20 Å apart.", "energy_eV": {"HSE06": -3559.822}, "of_which_Kumagai_Oba_correction_eV": 1.329}, {"method": "HSE06, with r²SCAN's change to the finer mesh in its energy", "charge": 2, "stable_for_fermi_levels_eV": null, "net_spin_μB": 3, "structure": "One B lies on a 4-fold site of C, with 3 Si at 2.01 to 2.04 Å and 1 Ge at 2.05 Å. One Ge lies on a 4-fold site of Si, with 3 C at 1.94 Å and 1 B at 2.05 Å. Those two atoms are 2.05 Å apart. Its largest moments, in μB, are 0.89 on B, 0.11 on C, 0.11 on Si and 0.10 on Si.", "energy_eV": {"HSE06": -3560.454}, "of_which_Kumagai_Oba_correction_eV": 0.667}, {"method": "HSE06, with r²SCAN's change to the finer mesh in its energy", "charge": 1, "stable_for_fermi_levels_eV": [0.0, 0.11], "net_spin_μB": 2, "structure": "One B lies on a 4-fold site of C, with 3 Si at 1.92 to 2.02 Å and 1 Ge at 2.04 Å. One Ge lies on a 4-fold site of Si, with 3 C at 1.93 to 1.96 Å and 1 B at 2.04 Å. Those two atoms are 2.04 Å apart. Its largest moments, in μB, are 0.61 on B, 0.10 on C, 0.10 on Si and 0.10 on Si.", "energy_eV": {"HSE06": -3560.847}, "of_which_Kumagai_Oba_correction_eV": 0.189, "nearest_atoms": ["B 0.00 -0.95 -0.39", "Ge 0.00 0.95 0.39", "Si -0.01 -0.91 -2.31", "C 0.00 0.90 2.32", "C 1.60 1.80 -0.33", "C -1.61 1.80 -0.33", "Si 1.62 -1.83 0.40", "Si -1.63 -1.84 0.39"], "next_state_found": {"method": "HSE06, with r²SCAN's change to the finer mesh in its energy", "higher_by_eV": {"HSE06": 0.08}, "net_spin_μB": 0, "structure": "One B lies on a 4-fold site of C, with 3 Si at 1.93 to 1.95 Å and 1 Ge at 2.21 Å. One Ge lies on a 4-fold site of Si, with 3 C at 1.91 to 1.94 Å and 1 B at 2.21 Å. Those two atoms are 2.21 Å apart."}}, {"method": "HSE06, with r²SCAN's change to the finer mesh in its energy", "charge": 0, "stable_for_fermi_levels_eV": [0.11, 0.62], "net_spin_μB": 1, "structure": "One B lies on a 4-fold site of C, with 3 Si at 1.92 to 1.99 Å and 1 Ge at 2.01 Å. One Ge lies on a 4-fold site of Si, with 3 C at 1.94 to 1.99 Å and 1 B at 2.01 Å. Those two atoms are 2.01 Å apart. Its largest moments, in μB, are 0.32 on B, 0.10 on C and 0.10 on Si.", "energy_eV": {"HSE06": -3560.74}, "of_which_Kumagai_Oba_correction_eV": 0, "nearest_atoms": ["B -0.83 0.43 -0.36", "Ge 0.83 -0.43 0.36", "Si -2.37 -0.47 0.35", "Si -0.76 0.44 -2.28", "C 2.41 0.48 -0.33", "C 0.80 -0.45 2.31", "C 0.77 -2.29 -0.33", "Si -0.73 2.28 0.37"], "next_state_found": {"method": "HSE06, with r²SCAN's change to the finer mesh in its energy", "higher_by_eV": {"HSE06": 0.04}, "net_spin_μB": 1, "structure": "One B lies on a 4-fold site of C, with 3 Si at 1.92 to 1.99 Å and 1 Ge at 1.97 Å. One Ge lies on a 4-fold site of Si, with 3 C at 1.96 to 1.97 Å and 1 B at 1.97 Å. Those two atoms are 1.97 Å apart. Its largest moments, in μB, are 0.33 on B and 0.10 on Si."}}, {"method": "HSE06, with r²SCAN's change to the finer mesh in its energy", "charge": -1, "stable_for_fermi_levels_eV": [0.62, 3.14], "net_spin_μB": 0, "structure": "One B lies on a 4-fold site of C, with 3 Si at 1.90 to 1.91 Å and 1 Ge at 1.95 Å. One Ge lies on a 4-fold site of Si, with 1 B at 1.95 Å and 3 C at 1.97 to 1.98 Å. Those two atoms are 1.95 Å apart.", "energy_eV": {"HSE06": -3560.124}, "of_which_Kumagai_Oba_correction_eV": 0.13, "nearest_atoms": ["B 0.00 -0.92 -0.33", "Ge 0.00 0.92 0.33", "Si 1.57 -1.78 0.33", "Si -1.57 -1.78 0.33", "Si 0.00 -0.87 -2.23", "C -1.60 1.85 -0.33", "C 1.61 1.85 -0.33", "C 0.00 0.93 2.30"], "next_state_found": {"method": "HSE06, with r²SCAN's change to the finer mesh in its energy", "higher_by_eV": {"HSE06": 0.03}, "net_spin_μB": 0, "structure": "One B lies on a 4-fold site of C, with 3 Si at 1.90 Å and 1 Ge at 1.95 Å. One Ge lies on a 4-fold site of Si, with 1 B at 1.95 Å and 3 C at 1.97 Å. Those two atoms are 1.95 Å apart."}}], "search": {"charges_tried": [-3, -2, -1, 0, 1, 2, 3], "r2SCAN_relaxations_in_the_small_cell": 301, "r2SCAN_relaxations_in_the_main_cell": 27, "HSE06_relaxations": 15}, "host_crystal": {"lattice": "relaxed in r²SCAN", "primitive_cell_Å": ["3.0775 0.0000 0.0000", "-1.5388 2.6652 0.0000", "0.0000 0.0000 10.0765"], "atoms_Å": ["Si 0.0000 0.0000 10.0762", "Si 0.0000 0.0000 5.0380", "Si 0.0000 1.7768 2.5194", "Si 1.5388 0.8884 7.5577", "C 0.0000 0.0000 1.8885", "C 0.0000 0.0000 6.9268", "C 0.0000 1.7768 4.4143", "C 1.5388 0.8884 9.4526"], "static_permittivity_in_r2SCAN_xx_yy_zz": [9.7, 9.7, 10.4], "supercells": {"small": {"atoms": 96, "nearest_image_Å": 10.7}, "main": {"atoms": 160, "nearest_image_Å": 12.3, "matrix": [[0, 4, 0], [2, -1, -1], [-5, -2, 0]], "k_point": [0.188, 0.145, 0.25]}, "large": {"atoms": 320, "nearest_image_Å": 15.9}}}, "notes_on_the_results": {"notes_with_values_in_HSE06_unless_they_name_another_method": ["B_C–Ge_Si(+1) has another spin within 0.1 eV, so its spin is undecided."]}, "run_times": ["search of many r²SCAN relaxations, four at a time, in the small cell, 10 runs (96 atoms): 477 to 1,043 s each on 16 vCPUs (AMD EPYC).", "r²SCAN relaxation, in the main cell, 29 runs: 28 to 113 s each on 8 vCPUs (AMD EPYC, Intel Xeon).", "HSE06 band edges, in the primitive cell (8 atoms): 8 s on 32 vCPUs (AMD EPYC).", "r²SCAN band edges, in the primitive cell, 2 runs (8 atoms): 6 to 10 s each on 32 vCPUs (AMD EPYC).", "HSE06 relaxation, in the main cell, 16 runs: 5 to 14 s each on one H100.", "r²SCAN single point, in the main cell on 2×2×2 k-points, 32 runs: 33 to 148 s each on 16 vCPUs (AMD EPYC, Intel Xeon).", "r²SCAN single point, in the main cell, 14 runs: 20 to 52 s each on 8 vCPUs (AMD EPYC).", "r²SCAN relaxation, in the large cell: 31 s on 32 vCPUs (AMD EPYC).", "r²SCAN relaxation, in the large cell, 3 runs: 4 to 14 s each on one H100."]}